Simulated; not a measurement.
{"formula": "Na3Ho3TeS8", "space_group": "R-3m", "property": "band gap", "method": {"name": "HSE06, without phonons or spin–orbit coupling, but for the values that name the coupling", "program": "our DFT code", "known_error": "In our tests on six semiconductors with 4f electrons in the core, HSE06's gap was narrower than the measured one, mostly an edge of absorption, by 0.35 eV on average and by up to 0.6."}, "notes": ["HSE06's band edges were sought on its k-mesh, at points where the ground state's bands lie at or near their edges, and where its own levels pointed to a narrower gap. So a place that symmetry doesn't fix is usually taken from those bands, and is only rough.", "Real 4f levels can lie within the gap, and absorb light below it.", "Coordinates of k are in the reciprocal axes of the conventional cell.", "The remaining notes are on the crystal's structure and ground state.", "Ho is calculated as trivalent, with its 4f electrons held in the core, so their moment and levels are left out. Its PAW file is pslibrary's, regenerated with an added f projector that was set by agreement with VASP.", "The ground state's values with spin–orbit coupling are our DFT code's without it, plus the changes that VASP finds in r²SCAN, since our DFT code can't add it with our PAW files that hold 4f electrons in the core."], "structure": {"cell": {"a": 7.87, "c": 19.927}, "sites": [["Na", "9d", 0.5, 0, 0.5], ["Ho", "9e", 0.5, 0, 0], ["Te", "3a", 0, 0, 0], ["S", "6c", 0, 0, 0.2581], ["S", "18h", 0.1631, 0.8369, 0.0744]], "relaxed_in": "r²SCAN", "starting_structure": "a calculated one from the Alexandria database"}, "values": {"band_gap_eV": 2.44, "gap_type": "indirect", "valence_top_at": "near k = (0.2, 0.4, 1)", "conduction_bottom_at": "zone-boundary point k = (0, 0, 1.5)", "least_direct_gap_eV": 2.66, "least_direct_gap_at": "zone-boundary point k = (0.5, 0, 0.5)", "band_gap_with_spin_orbit_eV": 2.38, "least_direct_gap_with_spin_orbit_eV": 2.6}, "ground_state": {"method": "r²SCAN", "program": "our DFT code", "energy_above_hull_meV_per_atom": 18, "band_gap_eV": 2.09, "band_gap_with_spin_orbit_eV": 2.03, "magnetic_order_without_4f_moments": "none"}, "notes_on_the_results": {"notes": ["The gap with spin–orbit coupling is HSE06's, less the 0.06 eV that the coupling takes from the gap in VASP's r²SCAN on this structure. That is only an estimate. The least direct gap with it is estimated in the same way. The coupling can't be added in our DFT code, since our PAW files with 4f electrons in the core are only scalar-relativistic."]}, "run_times": {"this_property": ["Our DFT code, HSE06 single point with band energies (15 atoms, 3×3×3 k-mesh, bands at 4 k-points): 1.9 min on 16 vCPUs (Intel Xeon)."]}}